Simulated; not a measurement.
{"formula": "CsV(SO4)2", "space_group": "R-3", "property": "magnetic ground state among collinear orders", "method": {"name": "r²SCAN+U (U = 1 eV on V)", "program": "dft", "known_error": "On oxides and halides with a U in our tests, it told rightly whether a magnet has a net moment or is an antiferromagnet in 158 of 184, missed measured ordered moments by 0.3 μB on average, and gave an order to 10 of 11 that really have none. Its competing phases and elements may have used any of our builds. Put on one zero, their energies agreed within 0.13 meV per atom in nine of ten, but about one magnetic run in fifty ended in another state."}, "notes": ["The moments are spins alone, and a site's is that within a sphere whose radius is about 0.4 of its atom's shortest bond.", "In our tests on oxides, the gap in r²SCAN with a U missed measured ones by 0.5 eV on average, and was about as often too wide as too narrow."], "caution": "Some of these results are doubtful; see the notes after them.", "structure": {"cell": {"a": 4.885, "c": 26.464}, "sites": [["Cs", "3a", 0, 0, 0], ["V", "3b", 0, 0, 0.5], ["S", "6c", 0, 0, 0.2298], ["O", "6c", 0, 0, 0.2847], ["O", "18f", 0.0295, 0.4002, 0.8776]], "relaxed_in": "r²SCAN+U (U = 1 eV on V)", "starting_structure": "a calculated one from the Alexandria database"}, "values": {"magnetic_order": "ferromagnetic", "kind_of_order_is_decided_in_this_method": false, "net_moment_μB_per_formula_unit": 2.0, "magnetisation_T": 0.13, "site_moments_μB": {"V": 1.58}, "list_of_orders": [{"order": "spins opposed in none of the V–V pairs at 4.88 Å and all at 9.26 Å", "energy_meV_per_magnetic_atom": 0.0}, {"order": "parallel spins", "energy_meV_per_magnetic_atom": 0}, {"order": "spins opposed in 2/3 of the V–V pairs at 4.88 Å and 2/3 at 9.26 Å", "energy_meV_per_magnetic_atom": 0.8}, {"order": "spins opposed in 2/3 of the V–V pairs at 4.88 Å and 1/3 at 9.26 Å", "energy_meV_per_magnetic_atom": 0.8}]}, "ground_state": {"method": "r²SCAN+U", "program": "dft", "energy_above_hull_meV_per_atom": 0}, "notes_on_the_results": {"notes": ["By their coarse meshes of k-points, the list's energies can be several meV off.", "The lowest orders that were compared lie within 1 meV per magnetic atom of each other, so in this method the crystal would order only below about 10 K, if at all, unless other pairs of spins couple more strongly.", "The magnetic order is undecided, since the lowest states are too close to rank with confidence. One of them has opposed spins and no net moment, and the values are for another.", "This is the lowest state found from five collinear starts. The list's distances and energies, per V, are from rougher runs with fewer k-points, on the structure relaxed from parallel spins. With the full k-points, and relaxed only where that promised a gain, the best other state lies within 0.1 meV per V of it. In the rougher runs, an opposed order at +0.8 meV per V has a gap in r²SCAN+U that is 0.19 eV wider than parallel spins'. The list leaves out the state without moments, which lies at +2088.", "The electrons with a U may settle in several states, and this is the lowest that a search found in this cell."]}}